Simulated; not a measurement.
{"formula": "Ba3Ru2O7", "space_group": "Cmmm", "property": "magnetic moments under pressure", "method": {"name": "r²SCAN+rVV10, from cells of slightly less and more volume with the shape and atoms relaxed, at 0 K", "program": "dft", "known_error": "In our tests of r²SCAN on three strongly magnetic metals, the net moment's fall with pressure was within 12% of the measured one in two of them, but three times too small in YFe₂, and in 29 crystals whose d ln m/d ln V was 1 or more, another meta-GGA found no magnetic order in half, and typically differed by a factor of two in the rest."}, "notes": ["The remaining notes are on the crystal's structure and ground state.", "Without a U, r²SCAN+rVV10 can turn an insulating oxide or halide with moments into a metal.", "r²SCAN+rVV10 can give a metal moments that are too large, or that the real one lacks, and can choose the wrong order."], "caution": "Some of these results are doubtful; see the notes after them.", "values": {"log_moment_slope_with_log_volume": null, "hydrostatic_bulk_modulus_GPa": 75.2}, "structure": {"cell": {"a": 4.038, "b": 21.51, "c": 3.958}, "sites": [["Ba", "2a", 0, 0, 0], ["Ba", "4i", 0, 0.1803, 0], ["Ru", "4j", 0, 0.4059, 0.5], ["O", "2c", 0.5, 0, 0.5], ["O", "4i", 0, 0.4054, 0], ["O", "4j", 0, 0.094, 0.5], ["O", "4j", 0, 0.314, 0.5]], "relaxed_in": "r²SCAN+rVV10", "starting_structure": "a calculated one from the Alexandria database"}, "ground_state": {"method": "r²SCAN+rVV10", "program": "dft", "energy_above_hull_meV_per_atom": 65, "magnetic_order": "ferromagnetic", "kind_of_order_is_decided_in_this_method": false}, "notes_on_the_results": {"notes": ["With 2% less and more volume (steps of 0.02 in ln V), and the shape and atoms relaxed, in the same magnetic order, the pressure changes by +1.72 and −1.28 GPa, which is a bulk modulus of 75.2 GPa. Each 1% of volume changes a by 0.09%, b by 0.71% and c by 0.20%.", "The integral of the spin density's size, which is 0.36 μB per atom, changes by −1.01% when squeezed and by +0.25% when stretched. Those make no single slope, as where the spin state changes. The squeezed side alone gives a d ln m/d ln V of 0.51 and the stretched side 0.13, and neither counts as a result.", "Its elastic constants didn't settle whether the structure is mechanically stable, and these results are for it with its symmetry kept.", "The remaining notes are on the crystal's structure and ground state.", "Another structure of this formula, one built by analogy with a form of Sr₃Ru₂O₇, in space group I4/mmm, lies 62 meV per atom below the crystal.", "The magnetic order is undecided, since the lowest states are too close to rank with confidence.", "The ground state leaves out spin–orbit coupling, which is strong on Ru, and can change or remove the moments, and with them the order and any gap."]}, "run_times": {"this_property": ["r²SCAN+rVV10 relaxation in a fixed cell, 8 runs (12 atoms, 528 k-points, spin-polarised): from 23 s (1 step) to 50 s (5 steps) on 16 vCPUs, summing to 5.5 min."]}}